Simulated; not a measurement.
{"formula": "Mg(OH)2", "space_group": "P-3m1", "property": "the elastic constants, and the bulk, shear and Young's moduli", "method": {"name": "small strains, starting from the crystal as relaxed in PBE", "program": "our DFT code", "run_in": "PBE", "as_run": ["Our DFT code strained the relaxed crystal, in PBE."], "by_quantity": ["bulk modulus: PBE, Hill's mean"], "in_general": "The cell is strained slightly along each independent direction, its atoms are relaxed, and the elastic constants are read from the stresses, in the ground state's own method and magnetic order. The moduli are Hill's means for a dense polycrystal at 0 K. They say how a perfect crystal gives at first, and nothing of when it yields or breaks. Our DFT code, VASP or ABINIT gives the forces and stresses, and our own scripts fit the constants to them. Outside our DFT code they also relax the atoms, and they correct VASP's stress for its cutoff."}, "notes": ["Our DFT code strained the relaxed crystal, in PBE."], "caution": "Some of these results are doubtful; see the notes after them.", "structure": {"cell": {"a": 3.191, "c": 4.832}, "sites": [["Mg", "1a", 0, 0, 0], ["O", "2d", "1/3", "2/3", 0.2153], ["H", "2d", "1/3", "2/3", 0.4157]], "relaxed_in": "PBE", "starting_structure": "a measured one from the Crystallography Open Database"}, "values": {"bulk_modulus_in_GPa": 39, "shear_modulus_in_GPa": 31, "Young's_modulus_in_GPa": 74}, "notes_on_the_results": {"notes": ["Elastic constants in GPa (atoms relaxed under strains of about 1%, x along a and y in the plane of a and b): C₁₁ = 148, C₁₂ = 42.3, C₁₃ = 7.0, C₃₃ = 35.4, C₄₄ = 18.4, C₁₄ = 0.1.", "A polycrystal, by Hill's mean: bulk modulus 38.9 GPa, shear modulus 31.2 GPa, Young's modulus 73.8 GPa, Poisson's ratio 0.18. The crystal is so anisotropic that the mean is only a rough guide, since Reuss's and Voigt's bounds put the bulk modulus between 28.5 and 49.3 GPa and the shear modulus between 26.1 and 36.2 GPa."]}, "run_times": {"this_calculation": ["Our DFT code, PBE relaxation in a fixed cell for the elastic constants, 5 runs (5 atoms, 450 k-points): from 2 s (1 step) to 24 s (5 steps) on 4 vCPUs, summing to 79 s."]}}